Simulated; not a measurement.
{"formula": "NaInTeSe", "space_group": "Cc", "property": "electric field gradients and quadrupole couplings", "method": {"name": "r²SCAN+rVV10", "program": "dft", "known_error": "In our tests on 74 crystals, 83 quadrupole couplings of various elements lay typically 10% from the measured ones, and within 25% four times in five, though small ones can be far off."}, "notes": ["The gradients are for atoms at rest. Vzz is the tensor's principal value of largest size. A coupling is the size of eQVzz/h, for the isotope's tabulated quadrupole moment Q (Stone, IAEA, INDC(NDS)-0833, 2021).", "Spin–orbit coupling is left out, which can move the gradients at and beside In and Te. In our tests it moved some heavy elements' by next to nothing, and Bi's in Bi₂Se₃ by over half.", "The remaining notes are on the crystal's structure and ground state.", "The gap in r²SCAN+rVV10 is typically 20 to 30% too narrow, by our tests.", "With spin–orbit coupling a gap in r²SCAN+rVV10 is usually too narrow, so it needn't be nearer the real one than the gap without."], "caution": "Some of these results are doubtful; see the notes after them.", "values": {"sites": {"Na": {"Vzz_1e21_V_per_m2": -0.47, "asymmetry": 0.9, "isotope": "23Na", "quadrupole_coupling_size_MHz": 1.19, "highest_NQR_line_MHz": 0.671}, "In": {"Vzz_1e21_V_per_m2": 8.05, "asymmetry": 0.26, "Vzz_axis": "at 74° to its shortest bond (to Se)", "isotope": "115In", "quadrupole_coupling_size_MHz": 150, "highest_NQR_line_MHz": 24.9}, "Te": {"Vzz_1e21_V_per_m2": -33.0, "asymmetry": 0.76}, "Se": {"Vzz_1e21_V_per_m2": -21.5, "asymmetry": 0.6}}}, "structure": {"cell": {"a": 9.474, "b": 10.797, "c": 6.605, "beta": 131.98}, "sites": [["Na", "4a", 0, 0.1358, 0], ["In", "4a", -0.0093, 0.3844, 0.4117], ["Te", "4a", 0.1052, 0.1445, 0.6258], ["Se", "4a", 0.0889, 0.3975, 0.1284]], "relaxed_in": "r²SCAN+rVV10", "starting_structure": "a calculated one from the Open Quantum Materials Database"}, "ground_state": {"method": "r²SCAN+rVV10", "program": "dft", "energy_above_hull_meV_per_atom": 32, "magnetic_order": "none"}, "notes_on_the_results": {"notes": ["By Löwdin's projections, In's p orbital along the axis of Vzz holds 0.53 electrons, and the two across it 0.57 each on average. These counts move charge from anions to cations, so they compare only between sites with like neighbours, and to about 0.03 electron. In our tests an imbalance of under 0.2 electron followed the gradient poorly.", "Where the asymmetry is near 1, Vzz's sign and axis say little.", "The remaining notes are on the crystal's structure and ground state.", "The crystal's relaxation moved far from the starting structure."]}, "run_times": {"this_property": ["r²SCAN+rVV10 single point with electric field gradients (8 atoms, 160 k-points): 50 s on 4 vCPUs (Intel Xeon).", "r²SCAN+rVV10 single point (8 atoms, 160 k-points): 63 s on 4 vCPUs (Intel Xeon).", "Together these used 7.5 vCPU-minutes."]}}